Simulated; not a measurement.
{"formula": "YbSn(PO4)2", "space_group": "C2/c", "property": "relaxed structure and formation energy", "method": {"name": "r²SCAN", "program": "dft", "known_error": "On oxides and halides in our tests, it missed measured formation enthalpies by 0.07 eV per atom and volumes by 1% on average. Its competing phases and elements may have used any of our builds. Put on one zero, their energies agreed within 0.13 meV per atom in nine of ten, but about one magnetic run in fifty ended in another state."}, "notes": ["A learned potential took the relaxation's first steps, and DFT finished it. No distortion of lower symmetry was looked for, except any that an order of spins or orbitals brings, so the crystal may be unstable against one.", "The values with spin–orbit coupling rest on a further run, with no atom moved and the spins started along c. All the others leave it out.", "The hull is built from a list of measured and predicted phases of these elements, in the same method. Most of those were relaxed by a learned potential and then loosely by DFT, which in a few left the potential's cell as it was.", "A label such as O1 counts that element's sites, in the structure's order.", "The formation energy is relative to fcc Yb, grey Sn, black P (measured enthalpies usually start from red P or else from white P, which lies higher) and O₂ molecules.", "Our list of phases has no other structure of this formula, so none was compared.", "r²SCAN binds trivalent Yb too weakly, by about 0.6 eV for each Yb atom beyond its usual error, and divalent YbCl₂ by 0.4, in our tests against measurement.", "r²SCAN can give a metal moments that are too large, or that the real one lacks, and can choose the wrong order."], "caution": "Some of these results are doubtful; see the notes after them.", "values": {"formation_energy_eV_per_atom": -2.521, "energy_above_hull_meV_per_atom": 86, "cohesive_energy_eV_per_atom": 5.42, "band_gap_eV": 0.0, "states_at_fermi_level_per_eV_per_atom": null, "unenhanced_sommerfeld_coefficient_mJ_per_K2_per_mol_of_atoms": null, "density_g_per_cm3": 5.28, "volume_Å3_per_atom": 12.63, "magnetic_order": "ferromagnetic", "kind_of_order_is_decided_in_this_method": false, "net_moment_μB_per_formula_unit": 0.14, "formation_energy_with_spin_orbit_eV_per_atom": -2.516, "band_gap_with_spin_orbit_eV": 0.0, "states_at_fermi_level_with_spin_orbit_per_eV_per_atom": null, "dimensions_of_bonding": 3, "is_polar": false, "nearest_neighbours_Å": {"P–O": 1.51, "Sn–O": 2.01, "Yb–O": 2.43}, "neighbours": {"Yb": "8 O at 2.43 to 2.67 Å", "Sn": "6 O (2 at 2.01 and 4 at 2.11 Å) [SnO₆ octahedron, angles 81 to 99°]", "P": "4 O (1 at 1.51, 1 at 1.53 and 2 at 1.57 Å)", "O1": "1 P at 1.51 Å and 2 Yb at 2.43 and 2.67 Å", "O2 and O3": "1 P at 1.57 Å, 1 Sn at 2.11 Å (P–O–Sn 123 to 133°) and 1 Yb at 2.44 to 2.52 Å", "O4": "1 P at 1.53 Å and 1 Sn at 2.01 Å (P–O–Sn 138°)"}, "shortest_distances_of_other_pairs_Å": {"Yb–Sn": 3.65}, "lowest_mixture_of_other_formulas": [{"formula": "SnPO4", "space_group": "P2_1/c", "share_of_atoms": 0.5, "formation_energy_eV_per_atom": -2.134, "structure_is_by_analogy": true}, {"formula": "YbPO4", "space_group": "I4_1/amd", "share_of_atoms": 0.5, "formation_energy_eV_per_atom": -3.079, "structure_is_from": "the Materials Project"}], "energy_above_that_mixture_meV_per_atom": 86}, "structure": {"cell": {"a": 16.254, "b": 5.248, "c": 7.989, "beta": 117.15}, "sites": [["Yb", "4e", 0, 0.6602, 0.25], ["Sn", "4c", 0.25, 0.25, 0], ["P", "8f", 0.1351, 0.2318, 0.2509], ["O", "8f", 0.0434, 0.2814, 0.082], ["O", "8f", 0.1313, 0.0279, 0.8435], ["O", "8f", 0.1512, 0.4544, 0.3933], ["O", "8f", 0.2206, 0.2198, 0.2183]], "relaxed_in": "r²SCAN", "before_relaxation": {"source": "a guess, made by putting other elements into another crystal's structure, and relaxing or resizing it with learned potentials", "space_group": "C2/c", "cell": {"a": 16.329, "b": 5.232, "c": 8.031, "beta": 118.1}, "sites": [["Yb", "4e", 0, 0.6608, 0.25], ["Sn", "4c", 0.25, 0.25, 0], ["P", "8f", 0.1345, 0.2336, 0.247], ["O", "8f", 0.0413, 0.2752, 0.0773], ["O", "8f", 0.1332, 0.0227, 0.8438], ["O", "8f", 0.1501, 0.4604, 0.3853], ["O", "8f", 0.2194, 0.227, 0.2143]]}}, "notes_on_the_results": {"notes": ["Another state ties with parallel spins, which are shown by convention.", "Through its 8 O, Yb shares edges with 2 Yb, 2 Sn and 2 P, and corners with 4 P. Through its 6 O, Sn shares edges with 2 Yb, and corners with 6 P. Through its 4 O, P shares an edge with 1 Yb, and corners with 2 Yb and 3 Sn.", "The relaxed crystal is itself among the listed phases, one built by analogy with a form of SrSnP₂O₈.", "The magnetic order is undecided, since the lowest states are too close to rank with confidence.", "It has no gap, as the valence and conduction bands overlap, by at least 0.32 eV. r²SCAN puts ytterbium's filled 4f states too high, which often closes a gap, and then makes its magnetic order unreliable. In that functional the crystal's electrons nearly fill whole bands, so the real one may well be a semiconductor.", "Spin–orbit coupling takes its largest spin moment from 0.18 to 0.10 μB.", "Its moment on Yb probably comes from its 4f states lying too high, since divalent Yb has none.", "No value is given for the states at the Fermi level or the Sommerfeld coefficient, since the states vary too steeply with energy there for an average to describe them."]}, "run_times": {"relaxation_and_ground_state": ["The learned potential PET-MAD, first guess at the structure, which DFT may not use (24 atoms): 20 s on 4 vCPUs (Intel Xeon).", "r²SCAN single point, 16 runs: from 8 s (24 atoms, 120 k-points, light settings) to 2.9 min (48 atoms, 210 k-points, spin-polarised) on 16 vCPUs (Intel Xeon), summing to 12 min.", "r²SCAN relaxation (24 atoms, 135 k-points, spin-polarised, 8 steps): 35 s on 16 vCPUs (AMD EPYC).", "r²SCAN single point (48 atoms, 60 k-points, spin-polarised, light settings): 3.2 min on 16 vCPUs (Intel Xeon).", "r²SCAN single point with band energies (24 atoms, 420 k-points, bands at 238 k-points, spin-polarised): 4.1 min on 16 vCPUs (Intel Xeon).", "r²SCAN single point with density of states (24 atoms, 72 k-points, 576-point k-mesh for the density of states, spin-polarised): 38 s on 16 vCPUs (Intel Xeon).", "r²SCAN+SOC single point with density of states (24 atoms, 72 k-points, 576-point k-mesh for the density of states): 3.5 min on 16 vCPUs (Intel Xeon).", "Together these used 6.4 vCPU-hours."]}}